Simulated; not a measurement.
{"formula": "W5B21", "space_group": "P6_3/m", "property": "relaxed structure and ground state", "method": {"name": "MS2", "program": "VASP 6.6.1", "in_general": "The crystal is relaxed with density functional theory in VASP, a plane-wave PAW code, using MS2, a meta-GGA functional, with spin. DFT starts from a learned potential's guess (PET-MAD or PET-OMat) where that lies near the starting structure, and from the starting structure too where the guess goes far. A few collinear magnetic orders are tried wherever a moment survives, and the relaxation keeps the starting symmetry unless such an order lowers it. All this is at 0 K, for perfectly ordered crystals, without zero-point energy, spin–orbit coupling, a Hubbard U or long-range dispersion forces. VASP gives the energies, forces and stresses, and our own optimiser moves the atoms and the cell, with the stress corrected for the finite cutoff. In our tests, runs on one structure settled in states up to 0.17 eV per atom apart, and volumes were up to 8% too small.", "caveats": ["The compound usually called WB₄ is really about WB₄.₂, with triangles of B in place of a third of the W on one site, at random. This is an ordered model of it. Stoichiometric WB₄, made under high pressure, is calculated apart."]}, "structure": {"cell": {"a": 8.925, "c": 6.363}, "sites": [["W", "2a", 0, 0, 0.25], ["W", "2c", "1/3", "2/3", 0.25], ["W", "6h", 0.0002, 0.336, 0.25], ["B", "6h", 0.5482, 0.3369, 0.25], ["B", "12i", 0.111, 0.2227, 0.0014], ["B", "12i", 0.1107, 0.5541, -0.0058], ["B", "12i", 0.2202, 0.4436, -0.0046]], "relaxed_in": "MS2", "starting_structure": "a guess, made by ordering the partly filled sites of the structure that Lech et al. measured in 2015", "before_relaxation": {"space_group": "P6_3/m", "cell": {"a": 9.008, "c": 6.336}, "sites": [["W", "2a", 0, 0, 0.25], ["W", "2c", "1/3", "2/3", 0.25], ["W", "6h", 0, 0.3333, 0.25], ["B", "6h", 0.5479, 0.3333, 0.25], ["B", "12i", 0.1106, 0.2211, 0], ["B", "12i", 0.1122, 0.5561, 0], ["B", "12i", 0.2228, 0.4455, 0]]}}, "values": {"volume_Å3_per_atom": 8.44, "density_g_per_cm3": 8.67, "formation_energy_eV_per_atom": -0.192, "band_gap_eV": 0.0, "magnetic_order": "none"}, "notes_on_the_results": {"notes": ["Relaxed W₅B₂₁: space group P6_3/m, 52 atoms in the primitive cell, 8.44 Å³ per atom, 8.67 g/cm³", "Neighbours: W1 and W2 have 12 B at 2.34 to 2.37 Å and 3 W at 2.96 to 3.00 Å. W3 has 14 B at 2.31 to 2.63 Å and 2 W at 2.96 and 3.00 Å. B1 has 6 B (2 at 1.81, 2 at 1.84 and 2 at 1.86 Å) and 2 W at 2.57 and 2.63 Å. B2 has 3 B (1 at 1.71 and 2 at 1.72 Å) and 4 W (1 at 2.34, 2 at 2.35 and 1 at 2.36 Å). B3 and B4 have 4 B at 1.70 to 1.84 Å and 3 W at 2.31 to 2.37 Å.", "Formation energy: −0.192 eV per atom, from bcc W (space group Im-3m) and α-rhombohedral B (space group R-3m).", "Magnetism: no moments survive from a start with parallel spins.", "Band gap (MS2): none, so it is a metal. The density of states at the Fermi level, averaged over about 0.1 eV, is 0.13 per eV per atom."]}, "run_times": {"this_calculation": ["The learned potential PET-MAD, first guess at the structure, which DFT may not use (52 atoms): 17 s on 4 vCPUs (Intel Xeon).", "VASP, MS2 single point (52 atoms, 12 k-points, spin-polarised, light settings): 59 min on 4 vCPUs (Intel Xeon).", "VASP, MS2 single point (52 atoms, 175 k-points): 7.0 min on 16 vCPUs (Intel Xeon).", "The learned potential PET-OMat, finite-difference Hessian to precondition DFT's relaxation, 2 runs (52 atoms): 12 to 13 s each on 4 vCPUs (AMD EPYC).", "VASP, MS2 relaxation (52 atoms, 80 k-points, 5 steps): 45 min on 16 vCPUs (AMD EPYC).", "VASP, MS2 relaxation (52 atoms, 175 k-points, 4 steps): 11 min on 32 vCPUs (Intel Xeon).", "VASP, MS2 single point with band energies (52 atoms, 150 k-points, bands at 54 k-points): 44 min on 16 vCPUs (Intel Xeon).", "Together these used 35 vCPU-hours."]}}